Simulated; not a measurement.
{"formula": "Na3La2YS6", "space_group": "C2/m", "property": "refractive index and optical absorption", "method": {"name": "r²SCAN by independent particles, moved to HSE06's gap, without excitons, local fields, phonons or spin–orbit coupling", "program": "dft", "known_error": "In our tests on 54 crystals with direct gaps over 1.2 eV, it missed the refractive index measured below the gap by 3% on average, while Abbe numbers were about a quarter too high, and absorption near the edge was often only half the measured."}, "notes": ["r²SCAN misplaces the f levels of La, so the transitions from or to them are unreliable.", "The onsets share the error of HSE06's gap. In our tests on 150 semiconductors to which it gave 1 to 4 eV, HSE06 missed the measured gap by 0.3 eV on average, and was up to about 1 eV too narrow in ionic ones.", "Coordinates of k are in the reciprocal axes of the conventional cell.", "The remaining notes are on the crystal's structure and ground state.", "The gap in r²SCAN is typically 20 to 30% too narrow, by our tests."], "structure": {"cell": {"a": 7.175, "b": 12.431, "c": 7.041, "beta": 109.87}, "sites": [["Na", "2a", 0, 0, 0], ["Na", "4g", 0, 0.335, 0], ["La", "4h", 0, 0.1667, 0.5], ["Y", "2d", 0, 0.5, 0.5], ["S", "4i", 0.2565, 0, 0.732], ["S", "8j", 0.2386, 0.3395, 0.7345]], "relaxed_in": "r²SCAN", "starting_structure": "a calculated one from the Alexandria database"}, "values": {"refractive_index_at_long_wavelengths": 2.2, "electronic_permittivity": 4.86, "refractive_index_at_589_nm": 2.31, "refractive_index_at_589_nm_by_polarisation": {"perpendicular to the ab plane": 2.22, "along a": 2.36, "along b": 2.36}, "birefringence_at_long_wavelengths": 0.116, "birefringence_at_589_nm": 0.139, "abbe_number": 15, "onset_of_direct_absorption_at_1_per_μm_eV": 3.86, "onset_above_band_gap_eV": 0.5, "onset_of_direct_absorption_at_10_per_μm_eV": 3.93, "direct_absorption_at_589_nm_per_μm": 0, "efficiency_of_an_ideal_solar_cell_0.5_μm_thick_by_direct_absorption_percent": 0.3}, "ground_state": {"method": "r²SCAN", "program": "dft", "energy_above_hull_meV_per_atom": 7, "magnetic_order": "none"}, "notes_on_the_results": {"notes": ["Every transition is moved up by 0.52 eV, which makes the least direct gap 3.55 eV, as in HSE06. The band gap in HSE06 is 3.36 eV, and without phonons nothing is absorbed between the two.", "The transition across r²SCAN's least direct gap, at the zone-boundary point k = (0.5, 0.5, −0.5), is forbidden or nearly so: its Kane energy 2|p|²/m is under 0.01 eV. The first transition at that point whose mean Kane energy is 1 eV or more lies 0.35 eV higher.", "Direct absorption that is under 1 per μm, but can still matter in a thick piece, begins at the least direct gap of 3.55 eV.", "The polarisations' onsets lie close together: their spread, from where one reaches 1 per μm to where all do, is 0.02 eV.", "Up to 11 eV, the mean ε₂, smoothed by 0.1 eV, has peaks of 6.1 at 4.5 eV, 5.6 at 5.1 eV and 8.4 at 7.1 eV."]}, "run_times": {"this_property": ["HSE06 single point with band energies (12 atoms, 36 k-points, bands at 4 k-points): 20 s on 16 vCPUs (Intel Xeon).", "r²SCAN single point with independent-particle optics (12 atoms, 4×4×4 k-mesh, 132 bands, k·p interpolation between the k-points): 2.0 min on 4 vCPUs (Intel Xeon).", "r²SCAN single point with independent-particle optics (12 atoms, 4×4×4 k-mesh, 1 k-point for the optics, 54 empty bands): 35 s on 4 vCPUs (Intel Xeon).", "Together these used 16 vCPU-minutes."]}}